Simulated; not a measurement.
{"formula": "Ga13Sn3", "space_group": "Amm2", "property": "Mössbauer parameters", "of": {"nucleus": "119Sn"}, "method": {"name": "r²SCAN", "program": "dft", "known_error": "In our tests its isomer shifts missed 27 measured ones by 0.12 mm/s on average, and its splittings were typically a quarter off, and too large for tin(II)."}, "notes": ["The parameters are for atoms at rest. Velocities are for the γ ray of 23.87 keV. The splitting has the sign of eQVzz, for the excited level's tabulated quadrupole moment Q of −132 mb (Stone, IAEA, INDC(NDS)-0833, 2021). A site's number counts its element's sites in the structure's order.", "The isomer shift is against CaSnO₃ or SnO₂, from the density at the nucleus by a straight line that is fitted to the measured shifts of 27 sites. How well it ranks similar crystals hasn't been tested.", "Spin–orbit coupling is left out, which can move the gradients at and beside Sn. In our tests it moved some heavy elements' by next to nothing, and Bi's in Bi₂Se₃ by over half.", "The remaining notes are on the crystal's structure and ground state.", "r²SCAN puts grey tin, the reference for Sn, about 0.1 eV per atom too far below white tin, the metal (against the real difference in Mehl et al., arXiv:2010.07168). So a metal's formation energy can be about 0.1 eV too high for each Sn atom, as our fit to measured intermetallics also finds, with a wide scatter. That changes its energy above the hull only where elemental Sn is a competing phase."], "caution": "The crystal's structure or ground state is in some doubt; see the notes after the results.", "values": {"sites": {"Sn1": {"isomer_shift_mm_per_s": 2.45, "quadrupole_splitting_mm_per_s": -0.56, "Vzz_1e21_V_per_m2": 6.77, "asymmetry": 0.03, "Vzz_axis": "along c"}, "Sn2": {"isomer_shift_mm_per_s": 2.7, "quadrupole_splitting_mm_per_s": -0.34, "Vzz_1e21_V_per_m2": 3.87, "asymmetry": 0.64, "Vzz_axis": "at 54° to its shortest bond (to Ga)"}}, "mean_isomer_shift_mm_per_s": 2.62}, "structure": {"cell": {"a": 7.664, "b": 7.587, "c": 11.152}, "sites": [["Ga", "2a", 0, 0, -0.0825], ["Ga", "2a", 0, 0, 0.4329], ["Ga", "2b", 0.5, 0, 0.5], ["Ga", "4c", 0.2012, 0, 0.2342], ["Ga", "4d", 0, 0.2367, 0.1063], ["Ga", "4e", 0.5, 0.2196, 0.2608], ["Ga", "8f", 0.2602, 0.2515, 0.9379], ["Sn", "2b", 0.5, 0, 0.048], ["Sn", "4c", 0.2426, 0, 0.7114]], "relaxed_in": "r²SCAN", "starting_structure": "a calculated one from the Alexandria database"}, "ground_state": {"method": "r²SCAN", "program": "dft", "energy_above_hull_meV_per_atom": 143, "magnetic_order": "none"}, "notes_on_the_results": {"notes": ["At Sn2, a coarser mesh of k-points changes the quadrupole splitting by 0.03 mm/s.", "By Löwdin's projections, Sn1's valence shell holds 1.39 s and 2.32 p electrons, of which the p orbital along the axis of Vzz holds 0.71 electrons, and the two across it 0.80 each on average; Sn2's valence shell holds 1.47 s and 2.17 p electrons, of which the p orbital along the axis of Vzz holds 0.69 electrons, and the two across it 0.74 each on average. These counts move charge from anions to cations, so they compare only between sites with like neighbours, and to about 0.03 electron. In our tests an imbalance of under 0.2 electron followed the gradient poorly. In a few test crystals an s electron was worth about +3.6 mm/s of shift, and a p electron −0.4.", "The remaining notes are on the crystal's structure and ground state.", "The crystal's relaxation moved far from the starting structure."]}, "run_times": {"this_property": ["r²SCAN single point with electric field gradients, 2 runs (16 atoms): 32 s (300 k-points) and 65 s (576 k-points) on 16 vCPUs (Intel Xeon).", "r²SCAN single point (16 atoms, 300 k-points): 44 s on 16 vCPUs (Intel Xeon).", "Together these used 38 vCPU-minutes."]}}